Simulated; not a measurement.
{"formula": "Na2SiO3", "space_group": "Cmc2_1", "property": "electronic permittivity and Born charges", "method": {"name": "HSE06 perturbation theory, with the ions held, on the structure from r²SCAN", "program": "dft", "known_error": "In our tests of HSE06 on 19 crystals without moments, the electronic permittivity was typically 2% from the measured one, and at worst 35% too low."}, "notes": ["The indices and the reflectance, at normal incidence, hold well below the gap and above the vibrations, and the polarisability is by Clausius and Mossotti's relation. A single permittivity is a mean over directions, and the single index and the reflectance follow from the mean electronic permittivity. The principal indices are listed lowest first, and the birefringence is their spread.", "Tensors have x along a and y in the plane of a and b, and a Born tensor is that of the atom at its site's listed position, with a row for each direction of the field. An element's sites are numbered in the structure's order.", "The structure's stability wasn't tested in HSE06.", "The remaining notes are on the crystal's structure and ground state.", "The gap in r²SCAN is typically 20 to 30% too narrow, by our tests."], "structure": {"cell": {"a": 10.514, "b": 6.064, "c": 4.795}, "sites": [["Na", "8b", 0.1654, 0.1616, 0], ["Si", "4a", 0, 0.3418, 0.4611], ["O", "4a", 0, 0.4138, 0.1223], ["O", "8b", 0.1299, 0.2116, 0.5179]], "relaxed_in": "r²SCAN", "starting_structure": "a measured one from the Crystallography Open Database"}, "values": {"electronic_permittivity": 2.27, "refractive_index": 1.51, "principal_refractive_indices": [1.501, 1.507, 1.517], "birefringence": 0.016, "reflectance_below_the_gap": 0.041, "electronic_polarisability_Å3_per_formula_unit": 5.44, "electronic_permittivity_tensor": [[2.25, 0, 0], [0, 2.27, 0], [0, 0, 2.3]], "born_charges_e": [{"site": "Na", "mean": 1.04, "tensor": [[1.05, 0.02, 0], [-0.06, 1.03, 0.01], [-0.01, 0.02, 1.04]]}, {"site": "Si", "mean": 2.85, "tensor": [[2.65, 0, 0], [0, 2.84, -0.24], [0, 0.17, 3.05]]}, {"site": "O1", "mean": -1.74, "tensor": [[-1.05, 0, 0], [0, -1.84, 0.62], [0, 0.74, -2.32]]}, {"site": "O2", "mean": -1.6, "tensor": [[-1.85, 0.26, -0.08], [0.37, -1.53, 0.09], [-0.09, 0.02, -1.41]]}]}, "measured": ["Measured: refractive index 1.52 (orthorhombic, single listed value).", "Measured: refractive index 1.52 (298 K, solid)."], "ground_state": {"method": "r²SCAN", "program": "dft", "energy_above_hull_meV_per_atom": 0, "magnetic_order": "none"}, "run_times": {"this_property": ["HSE06 single point (12 atoms, 16 k-points): 9 s on 16 vCPUs (AMD EPYC).", "HSE06 DFPT permittivity and Born charges with their ground state (12 atoms, 16 k-points, further k-points of its own for the field's response): 22 s on 16 vCPUs (AMD EPYC).", "Together these used 8.3 vCPU-minutes."]}}